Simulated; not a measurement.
{"formula": "C4H5N5O4", "space_group": "Pc", "property": "spin–orbit splittings at the band edges", "method": {"name": "r²SCAN with spin–orbit coupling", "program": "dft", "known_error": "In our tests on 11 semiconductors with no atom heavier than tellurium, r²SCAN's split-off energies were typically 5% under the measured ones (in Carrier and Wei, arXiv:cond-mat/0403409), while its gaps are usually too narrow, and its spin splittings have had only one test against measurement (Sakano et al., arXiv:1205.3005)."}, "notes": ["The bands, and so the gap, were made self-consistent with spin–orbit coupling, with no atom moved.", "Coordinates of k are in the reciprocal axes of the conventional cell."], "caution": "The crystal's structure or ground state is in some doubt; see the notes after the results.", "structure": {"cell": {"a": 4.116, "b": 11.707, "c": 7.073, "beta": 98.53}, "sites": [["C", "2a", 0, 0.1459, 0], ["C", "2a", 0.1065, 0.261, 0.0238], ["C", "2a", 0.4615, 0.2713, 0.3412], ["C", "2a", 0.8945, 0.315, 0.8706], ["H", "2a", 0.2765, 0.224, 0.4043], ["H", "2a", 0.3554, 0.3966, 0.1278], ["H", "2a", 0.532, 0.3463, 0.4277], ["H", "2a", 0.674, 0.216, 0.3399], ["H", "2a", 0.6192, 0.0724, 0.7934], ["O", "2a", -0.0104, 0.046, 0.5217], ["O", "2a", 0.1058, 0.4926, 0.9101], ["O", "2a", 0.3979, 0.0478, 0.1866], ["O", "2a", 0.6714, 0.4668, 0.6972], ["N", "2a", 0.1333, 0.044, 0.0743], ["N", "2a", 0.3287, 0.3118, 0.1507], ["N", "2a", 0.6815, 0.243, 0.7729], ["N", "2a", 0.7444, 0.1433, 0.8519], ["N", "2a", 0.8885, 0.4317, 0.8221]], "relaxed_in": "r²SCAN+rVV10", "starting_structure": "a measured one from the Crystallography Open Database"}, "values": {"r²SCAN_gap_without_the_coupling_eV": 1.76, "r²SCAN_gap_with_the_coupling_eV": 1.76, "valence_top_at": "zone-boundary point k = (0.5, 0, 0)", "conduction_bottom_at": "near k = (0.33, 0, 0.33)", "valence_spin_splitting_meV": 0, "valence_spin_splitting_coefficient_α_eV_Å": "under 0.05", "conduction_spin_splitting_meV": 0}, "ground_state": {"method": "r²SCAN+rVV10", "program": "dft", "energy_above_hull_meV_per_atom": 564, "magnetic_order": "none"}, "notes_on_the_results": {"notes": ["Without the coupling, neither edge is a threefold level that lies clear of the other bands, so no split-off energy is given.", "Spins at the valence edge: the band's two branches lie within 1 meV of each other. Near the zone-boundary point k = (0.5, 0, 0) they have no splitting that is linear in k, or one with a coefficient under 0.05 eV Å.", "Spins at the conduction edge: the band's two branches lie within 1 meV of each other. The edge is a valley away from the k-points at which time reversal makes them meet, so it has no linear coefficient.", "The remaining notes are on the crystal's structure and ground state.", "Its volume ends 5% smaller than in the measured structure from which it began. The calculation leaves out thermal and zero-point expansion.", "In our tests on crystals of molecules, so narrow a gap in r²SCAN+rVV10 was typically 25 to 40% narrower than HSE06's, which may itself be too narrow."]}, "run_times": {"this_property": ["r²SCAN single point (36 atoms, 36 k-points): 16 s on 4 vCPUs (AMD EPYC).", "r²SCAN single point (36 atoms, 112 k-points): 15 s on 16 vCPUs (AMD EPYC).", "r²SCAN single point with band energies, 2 runs (36 atoms, 36 k-points): 10 s (bands at 16 k-points) and 25 s (bands at 84 k-points) on 16 vCPUs (AMD EPYC).", "r²SCAN+SOC single point with band energies (36 atoms, 36 k-points, with a search for the band edges over many further k-points): 75 s on 16 vCPUs (AMD EPYC).", "Together these used 34 vCPU-minutes."]}}